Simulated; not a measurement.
{"formula": "Na3LiBe2F8", "space_group": "P2_1/c", "property": "electric field gradients and quadrupole couplings", "method": {"name": "r²SCAN", "program": "dft", "known_error": "In our tests on 74 crystals, 83 quadrupole couplings of various elements lay typically 10% from the measured ones, and within 25% four times in five, though small ones can be far off."}, "notes": ["The gradients are for atoms at rest. Vzz is the tensor's principal value of largest size. A coupling is the size of eQVzz/h, for the isotope's tabulated quadrupole moment Q (Stone, IAEA, INDC(NDS)-0833, 2021). A site's number counts its element's sites in the structure's order.", "The remaining notes are on the crystal's structure and ground state.", "The gap of a halide in r²SCAN is typically 25 to 35% too narrow, by our tests."], "caution": "Some of these results are doubtful; see the notes after them.", "structure": {"cell": {"a": 6.485, "b": 9.477, "c": 9.914, "beta": 93.74}, "sites": [["Na", "4e", 0.15, 0.1143, 0.4209], ["Na", "4e", 0.139, 0.7233, 0.3607], ["Na", "4e", 0.3323, 0.0646, 0.1102], ["Li", "4e", 0.449, 0.1283, 0.6964], ["Be", "4e", 0.1237, 0.0801, 0.8425], ["Be", "4e", 0.3963, 0.6651, 0.0878], ["F", "4e", 0.0409, 0.0197, 0.2214], ["F", "4e", 0.0581, 0.1597, 0.9675], ["F", "4e", 0.1835, 0.1911, 0.7339], ["F", "4e", 0.1937, 0.5979, 0.0268], ["F", "4e", 0.3192, -0.0077, 0.8866], ["F", "4e", 0.352, 0.7144, 0.688], ["F", "4e", 0.4627, 0.0537, 0.3376], ["F", "4e", 0.4819, 0.2227, 0.532]], "relaxed_in": "r²SCAN", "starting_structure": "a calculated one from the Materials Project"}, "values": {"sites": {"Na1": {"Vzz_1e21_V_per_m2": -0.85, "asymmetry": 0.68, "Vzz_axis": "at 65° to its shortest bond (to F)", "isotope": "23Na", "quadrupole_coupling_size_MHz": 2.13, "highest_NQR_line_MHz": 1.14}, "Na2": {"Vzz_1e21_V_per_m2": -0.56, "asymmetry": 0.88, "Vzz_axis": "at 16° to its shortest bond (to F)", "isotope": "23Na", "quadrupole_coupling_size_MHz": 1.41, "highest_NQR_line_MHz": 0.791}, "Na3": {"Vzz_1e21_V_per_m2": 1.17, "asymmetry": 0.22, "Vzz_axis": "at 84° to its shortest bond (to F)", "isotope": "23Na", "quadrupole_coupling_size_MHz": 2.94, "highest_NQR_line_MHz": 1.48}, "Li": {"Vzz_1e21_V_per_m2": -0.064, "asymmetry": 0.61, "isotope": "7Li", "quadrupole_coupling_size_MHz": 0.062, "highest_NQR_line_MHz": 0.033}, "Be1": {"Vzz_1e21_V_per_m2": -0.128, "asymmetry": 0.65, "isotope": "9Be", "quadrupole_coupling_size_MHz": 0.164, "highest_NQR_line_MHz": 0.088}, "Be2": {"Vzz_1e21_V_per_m2": -0.067, "asymmetry": 0.99, "isotope": "9Be", "quadrupole_coupling_size_MHz": 0.085, "highest_NQR_line_MHz": 0.049}, "F1": {"Vzz_1e21_V_per_m2": 5.34, "asymmetry": 0.11}, "F2": {"Vzz_1e21_V_per_m2": 5.61, "asymmetry": 0.13}, "F3": {"Vzz_1e21_V_per_m2": 4.35, "asymmetry": 0.47}, "F4": {"Vzz_1e21_V_per_m2": 5.77, "asymmetry": 0.25}, "F5": {"Vzz_1e21_V_per_m2": 4.98, "asymmetry": 0.23}, "F6": {"Vzz_1e21_V_per_m2": 5.61, "asymmetry": 0.24}, "F7": {"Vzz_1e21_V_per_m2": 5.41, "asymmetry": 0.43}, "F8": {"Vzz_1e21_V_per_m2": 5.49, "asymmetry": 0.13}}}, "ground_state": {"method": "r²SCAN", "program": "dft", "energy_above_hull_meV_per_atom": 0, "magnetic_order": "none"}, "notes_on_the_results": {"notes": ["Where the asymmetry is near 1, Vzz's sign and axis say little."]}, "run_times": {"this_property": ["r²SCAN single point with electric field gradients (56 atoms, 60 k-points): 25 s on 16 vCPUs (AMD EPYC)."]}}